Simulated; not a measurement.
{"formula": "Ba3Si4P6", "space_group": "P2_1/m", "property": "point defect", "of": {"defect": "S on P's site", "site": ["P", "4f", 0.2936, 0.0023, 0.1822]}, "method": {"name": "r²SCAN supercell at one k-point, searched from several starting structures in PBEsol, corrected for its size, and set against HSE06's band edges", "program": "VASP 6.6.1, with our DFT code for the band edges and the permittivity, and pydefect 0.10.1 for the correction", "known_error": "Twenty donors' levels were 0.15 eV from measured ones on average, but the seven deeper than 0.1 eV were 0.4 off and the worst 1.4; formation energies were 0.5 eV off for Schottky and Frenkel pairs, nearly all in halides, and a like calculation of neutral oxygen vacancies was 0.8 eV off."}, "notes": ["Only the nearest neighbours are listed, so longer bonds may be left out."], "caution": "Some of these results are doubtful; see the notes after them.", "values": {"host_band_gap_eV": 1.08, "stable_charges": [1, 0], "transition_levels": [{"charges": "+1/0", "above_valence_band_eV": 1.07, "below_conduction_band_eV": 0.01, "kind": "shallow donor"}], "formation_energy_with_fermi_level_at_valence_band_top_eV": {"+1": 0.15, "0": 1.22}, "formation_energy_with_fermi_level_in_mid_gap_eV": 0.69, "growth_for_these_energies": {"favours_the_defect": "most", "chemical_potentials_from_elements_at_0_K_eV": {"S": -2.1, "P": -0.39}, "in_equilibrium_with": ["solid BaSi₂P₂ (structure by analogy)", "solid BaS from the Materials Project", "solid BaSi₇P₁₀ from OQMD"]}}, "structure": {"cell": {"a": 7.548, "b": 7.334, "c": 11.597, "beta": 99.36}, "sites": [["Ba", "2e", 0.0016, 0.25, 0.0062], ["Ba", "2e", 0.4124, 0.25, 0.6481], ["Ba", "2e", 0.9083, 0.25, 0.6371], ["Si", "2e", 0.3228, 0.25, 0.2974], ["Si", "2e", 0.8261, 0.25, 0.2974], ["Si", "4f", 0.4773, 0.5785, 0.9097], ["P", "2e", 0.1036, 0.25, 0.413], ["P", "2e", 0.6031, 0.25, 0.4133], ["P", "4f", 0.2024, 0.5022, 0.8178], ["P", "4f", 0.2936, 0.0023, 0.1822]], "relaxed_in": "r²SCAN", "starting_structure": "a measured one from the Crystallography Open Database"}, "ground_state": {"method": "r²SCAN", "program": "our DFT code", "energy_above_hull_meV_per_atom": 0, "magnetic_order": "none"}, "notes_on_the_results": {"notes": ["Charges from +1 to −1 were calculated, in a supercell of 52 atoms whose images lie 10.5 Å apart. There, at one mean-value k-point, away from Γ, VASP relaxed eleven defect structures with PBEsol, and then, with r²SCAN, the best at each charge that the defect held. A relaxation stops, often at its first step in the second functional, once it is predicted to gain under 4 meV more in the first or 8 meV in the second, and that gain is counted. One that runs out of steps may have up to 50 meV left. The size correction (after Kumagai and Oba) uses a static permittivity of 15 to 92 by axis. Of three sites it is on the one that is lowest at a charge of +1, by 0.03 and 0.09 eV in PBEsol. Its other charges were started only there, and on another site its levels may differ. Of the four sites that P has, only three were calculated.", "Aligned by the mean electrostatic potential, HSE06's valence-band top lies 0.29 eV below r²SCAN's, and its conduction-band bottom 0.14 eV above r²SCAN's, whose gap is 0.65 eV with the supercell's settings. Unless it is said below, a deep level stays put while those edges move, so its depth changes by that edge's shift.", "The level (+1/0) is shallow: no deeper state of its electron was found by a search that began in PBEsol, and a hydrogen-like model with a calculated band mass of 0.42 free-electron masses binds it by under 0.01 eV.", "At a charge of +1, it has 2 Si at 2.24 Å, where P had 2 Si at 2.24 Å.", "At a charge of −1 the extra electrons spread widely from each of the search's usual starting structures that settled in PBEsol, whose conduction band lies too low. So three distorted starting structures were relaxed again at a k-point where that band lies 0.72 eV higher. None gave a settled structure with those electrons localised in the gap. A DX centre isn't ruled out.", "The remaining notes are on the crystal's structure and ground state.", "At its size, the gap in r²SCAN is typically 20 to 40% too narrow, by our tests, and can be under half the real one."]}, "run_times": {"this_property": ["Our DFT code, r²SCAN single point (26 atoms, 18 k-points): 10 s on 4 vCPUs (Intel Xeon 6975P-C).", "Our DFT code, HSE06 single point with band energies (26 atoms, 24 k-points, bands at 1 k-point): 2.7 min on 32 vCPUs (Intel Xeon).", "Our DFT code, r²SCAN single point with band energies (26 atoms, 32 k-points, bands at 4 k-points): 23 s on 4 vCPUs (Intel Xeon Platinum 8488C).", "Our DFT code, r²SCAN DFPT Γ-point phonons, permittivity and Born charges with their ground state (26 atoms, 60 k-points, further k-points of its own for the field's response): 5.7 min on 16 vCPUs (AMD EPYC).", "Our DFT code, r²SCAN DFPT Γ-point phonons with their ground state (26 atoms, 224 k-points): 13 s on one H100 GPU.", "pydefect, finite-size charge corrections, 10 runs: 2 to 4 s each on 4 vCPUs (AMD EPYC), summing to 25 s.", "Its runs, timed or not, include those on the perfect crystal, and any on an element, but not those behind its hull of competing phases."]}}